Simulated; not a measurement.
{"formula": "Li3PS4", "space_group": "Pmn2_1", "property": "Seebeck coefficient against doping and temperature", "of": {"carriers": "electrons"}, "method": {"name": "Boltzmann equation at a constant relaxation time, on HSE06's bands with spin–orbit coupling, as our own script fitted them to its levels and r²SCAN's", "program": "The DFT code and BoltzTraP2 26.3.1", "known_error": "In our only tests with gaps over 1 eV in r²SCAN, on three oxides and TiCoSb, whose gaps reach 2.2 eV, it fell short of all 14 measured coefficients, typically by a third."}, "notes": ["BoltzTraP2 interpolated the bands from 277 k-points that symmetry leaves distinct, and misses further points near the edges by about 2 meV.", "Each mass is that of one parabolic band with as many electrons and the same conductivity or Seebeck coefficient.", "The values without an axis are for grains of all orientations side by side.", "While one sign of carrier conducts, the coefficient depends on how the relaxation time changes with energy, and not on its length. The second set of values has scattering in proportion to the density of states, which in doped crystals missed measurements by more, nearly always falling short, and sometimes had the wrong sign.", "The highest power factor is sought among the dopings of 10¹⁷ to 10²¹ per cm³ that give the coefficient the carriers' own sign, and leave the Fermi level within 0.5 eV of the gap.", "Doping only moves the Fermi level in the static crystal's bands, which is crude at 10²¹ per cm³. Phonon drag and polarons are left out, and whether the crystal can be so doped or so heated isn't calculated.", "The remaining notes are on the crystal's structure and ground state.", "The gap in r²SCAN is typically 20 to 30% too narrow, by our tests."], "structure": {"cell": {"a": 7.732, "b": 6.578, "c": 6.188}, "sites": [["Li", "2a", 0, 0.1467, 0], ["Li", "4b", 0.2435, 0.3162, 0.4904], ["P", "2a", 0, 0.8181, 0.4898], ["S", "2a", 0, 0.1117, 0.6001], ["S", "2a", 0, 0.8096, 0.1583], ["S", "4b", 0.2177, 0.6727, 0.5993]], "relaxed_in": "r²SCAN", "starting_structure": "a calculated one from the Materials Cloud three-dimensional crystals database, as copied in the data set Massive Atomic Diversity"}, "values": {"net_doping_per_cm3": [1e+18, 1e+19, 1e+20, 1e+21], "seebeck_coefficient_microvolt_per_K": {"300 K": [-587, -391, -208, -63], "600 K": [-683, -485, -290, -108], "900 K": [-726, -527, -330, -138]}, "seebeck_coefficient_with_scattering_by_density_of_states_microvolt_per_K": {"300 K": [-514, -317, -138, -53], "600 K": [-626, -428, -238, -88], "900 K": [-684, -486, -291, -114]}, "seebeck_coefficient_by_axis_microvolt_per_K": {"a": {"300 K": [-588, -391, -208, -63], "600 K": [-682, -484, -288, -105], "900 K": [-721, -523, -325, -131]}, "b": {"300 K": [-550, -353, -166, -42], "600 K": [-640, -442, -248, -81], "900 K": [-689, -491, -294, -113]}, "c": {"300 K": [-703, -504, -300, -75], "600 K": [-738, -539, -338, -131], "900 K": [-765, -566, -367, -166]}}, "conductivity_over_relaxation_time_1e18_per_ohm_m_s": {"300 K": [0.029, 0.29, 2.8, 24], "600 K": [0.026, 0.26, 2.5, 23], "900 K": [0.023, 0.23, 2.3, 21]}, "conductivity_over_relaxation_time_by_axis_1e18_per_ohm_m_s": {"a": {"300 K": [0.055, 0.54, 5.3, 45], "600 K": [0.048, 0.48, 4.7, 42], "900 K": [0.043, 0.43, 4.2, 38]}, "b": {"300 K": [0.025, 0.25, 2.2, 10], "600 K": [0.016, 0.16, 1.5, 9.5], "900 K": [0.012, 0.12, 1.1, 8.4]}, "c": {"300 K": [0.0081, 0.083, 1.0, 17], "600 K": [0.014, 0.14, 1.4, 17], "900 K": [0.015, 0.15, 1.6, 17]}}, "fermi_level_above_the_conduction_band_bottom_eV": {"300 K": [-0.11, -0.05, 0.02, 0.15], "600 K": [-0.28, -0.16, -0.04, 0.13], "900 K": [-0.48, -0.3, -0.11, 0.11]}, "conductivity_mass_in_electron_masses": {"300 K": [0.96, 0.96, 1.0, 1.2], "600 K": [1.1, 1.1, 1.1, 1.2], "900 K": [1.2, 1.2, 1.2, 1.4]}, "seebeck_mass_in_electron_masses": {"300 K": [2.1, 2.1, 2.2, 2.1], "600 K": [2.2, 2.2, 2.2, 2.0], "900 K": [2.0, 2.0, 2.0, 1.8]}, "highest_power_factor_over_relaxation_time_1e10_W_per_m_K2_s": {"300 K": 15, "600 K": 31, "900 K": 42}, "doping_at_that_power_factor_per_cm3": {"300 K": 3e+20, "600 K": 5e+20, "900 K": 6e+20}, "seebeck_coefficient_at_that_power_factor_microvolt_per_K": {"300 K": -131, "600 K": -166, "900 K": -175}, "gap_of_these_bands_eV": 3.93}, "ground_state": {"method": "r²SCAN", "program": "dft", "energy_above_hull_meV_per_atom": 0, "magnetic_order": "none"}, "notes_on_the_results": {"notes": ["The bands are r²SCAN's, corrected by a fit to HSE06's own levels at 38 k-points. Near the edges the fit misses a point that is left out of it by about 2 meV, on average.", "The bands have a gap of 3.93 eV, against a gap of 3.17 eV in r²SCAN with spin–orbit coupling.", "Within 0.3 eV of their bottom, the conduction bands have minima at the zone-boundary point k = (0, 0.5, 0) (one valley), at a point near k = (0, 0, 0.38) (2 valleys, in one spin–orbit branch, 0.07 eV higher) and at the zone-boundary point k = (0, 0.5, 0.5) (one valley, in one spin–orbit branch, 0.12 eV higher). Here k is in the reciprocal axes of the conventional cell. Valleys with a barrier of under 15 meV between them count as one. Where the coupling parts the spins, a valley that is named for a point may lie beside it."]}, "run_times": {"this_property": ["r²SCAN+SOC single point with band energies, 6 runs (16 atoms, 36 k-points): from 7 s (bands at 4 k-points) to 82 s (bands at 138 k-points) on 16 vCPUs (Intel Xeon), summing to 3.0 min.", "Gaussian-process model of a hybrid's correction to the bands, 3 runs: 2 to 3 s each on 4 vCPUs, summing to 8 s.", "HSE06+SOC single point with band energies, 2 runs (16 atoms, 3×3×3 k-mesh, light settings): 3.1 min (bands at 12 k-points) and 5.2 min (bands at 18 k-points) on 16 vCPUs (Intel Xeon).", "BoltzTraP2, band interpolation and Boltzmann transport (16 atoms, 26 bands, 277 irreducible k-points): 12 s on 4 vCPUs (Intel Xeon).", "BoltzTraP2, band interpolation and search for valleys (16 atoms, 26 bands, 277 irreducible k-points): 9 s on 4 vCPUs (Intel Xeon).", "Together these used 3.0 vCPU-hours."]}}